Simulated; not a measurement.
{"formula": "Mg14NbSb", "space_group": "Amm2", "property": "relaxed structure and formation energy", "method": {"name": "r²SCAN", "program": "dft", "known_error": "On alloys and other crystals with few anions or none in our tests, it missed measured formation enthalpies by 0.05 eV per atom and volumes by 1.5% on average. Its competing phases and elements may have used any of our builds. Put on one zero, their energies agreed within 0.13 meV per atom in nine of ten, but about one magnetic run in fifty ended in another state."}, "notes": ["A learned potential took the relaxation's first steps, and DFT finished it. No distortion of lower symmetry was looked for, except any that an order of spins or orbitals brings, so the crystal may be unstable against one.", "The values with spin–orbit coupling rest on a further run, with no atom moved and the spins started along c. All the others leave it out.", "The hull is built from a list of measured and predicted phases of these elements, in the same method. Most of those were relaxed by a learned potential and then loosely by DFT, which in a few left the potential's cell as it was.", "In our tests the cohesive energies of 22 transition metals missed by 0.4 eV per atom on average, and a compound carries its elements' errors in proportion.", "The states at the Fermi level are averaged over about 0.1 eV.", "A label such as Mg1 counts that element's sites, in the structure's order.", "The formation energy is relative to hcp Mg, bcc Nb and rhombohedral Sb.", "The relaxed crystal is itself among the listed phases, one from the Materials Project.", "r²SCAN can give a metal moments that are too large, or that the real one lacks, and can choose the wrong order."], "values": {"formation_energy_eV_per_atom": 0.029, "energy_above_hull_meV_per_atom": 113, "cohesive_energy_eV_per_atom": 2.03, "band_gap_eV": 0.0, "states_at_fermi_level_per_eV_per_atom": 0.4, "unenhanced_sommerfeld_coefficient_mJ_per_K2_per_mol_of_atoms": 0.94, "density_g_per_cm3": 2.62, "volume_Å3_per_atom": 21.95, "magnetic_order": "antiferromagnetic", "kind_of_order_is_decided_in_this_method": true, "net_moment_μB_per_formula_unit": 0.0, "formation_energy_with_spin_orbit_eV_per_atom": 0.029, "band_gap_with_spin_orbit_eV": 0.0, "states_at_fermi_level_with_spin_orbit_per_eV_per_atom": 0.4, "dimensions_of_bonding": 3, "is_polar": true, "nearest_neighbours_Å": {"Mg–Mg": 3.06, "Mg–Nb": 3.1, "Nb–Sb": 3.12}, "neighbours": {"Mg1, Mg2 and Mg5": "12 Mg at 3.11 to 3.19 Å [anticuboctahedron]", "Mg3": "11 Mg at 3.12 to 3.18 Å and 1 Sb at 3.15 Å [anticuboctahedron]", "Mg4": "11 Mg at 3.10 to 3.20 Å and 1 Nb at 3.11 Å [anticuboctahedron]", "Mg6": "8 Mg at 3.09 to 3.16 Å, 2 Sb at 3.12 and 3.18 Å and 2 Nb at 3.15 and 3.16 Å [anticuboctahedron]", "Mg7": "10 Mg at 3.06 to 3.20 Å, 1 Nb at 3.10 Å and 1 Sb at 3.14 Å [anticuboctahedron]", "Nb": "10 Mg at 3.10 to 3.16 Å and 2 Sb at 3.12 Å [anticuboctahedron]", "Sb": "2 Nb at 3.12 Å and 10 Mg at 3.12 to 3.18 Å [anticuboctahedron]"}, "lowest_mixture_of_other_formulas": [{"formula": "Mg", "share_of_atoms": 0.812}, {"formula": "Mg3Sb2", "space_group": "Ia-3", "share_of_atoms": 0.104, "formation_energy_eV_per_atom": -0.517, "structure_is_from": "the Materials Project"}, {"formula": "Nb3Sb", "space_group": "Pm-3n", "share_of_atoms": 0.083, "formation_energy_eV_per_atom": -0.364, "structure_is_from": "the Materials Project"}], "energy_above_that_mixture_meV_per_atom": 113}, "structure": {"cell": {"a": 10.281, "b": 6.239, "c": 10.948}, "sites": [["Mg", "2a", 0, 0, -0.0003], ["Mg", "2a", 0, 0, 0.5], ["Mg", "4c", 0.2483, 0, 0.667], ["Mg", "4c", 0.2528, 0, 0.1621], ["Mg", "4d", 0, 0.2495, 0.2505], ["Mg", "4e", 0.5, 0.2478, 0.2486], ["Mg", "8f", 0.2535, 0.2456, 0.9158], ["Nb", "2b", 0.5, 0, 0.9984], ["Sb", "2b", 0.5, 0, 0.5024]], "relaxed_in": "r²SCAN", "before_relaxation": {"source": "a calculated one from the Alexandria database", "space_group": "Amm2", "cell": {"a": 10.356, "b": 6.224, "c": 10.987}, "sites": [["Mg", "2a", 0, 0, 0], ["Mg", "2a", 0, 0, 0.4992], ["Mg", "4c", 0.2453, 0, 0.6671], ["Mg", "4c", 0.2546, 0, 0.161], ["Mg", "4d", 0, 0.2484, 0.2506], ["Mg", "4e", 0.5, 0.2489, 0.2488], ["Mg", "8f", 0.2547, 0.2444, 0.9161], ["Nb", "2b", 0.5, 0, 0.9976], ["Sb", "2b", 0.5, 0, 0.5046]]}}, "notes_on_the_results": {"notes": ["Another structure of this formula, one from the Materials Project in space group P-6m2, lies 7 meV per atom below the crystal. That structure has a formation energy of 0.022 eV per atom and 21.9 Å³ per atom, and is listed with 16 atoms in its primitive cell. On its own mesh of k-points, that structure's gap is zero in r²SCAN (a full calculation may find another magnetic order).", "The Mg₃Sb₂ in the mixture lies 21 meV per atom below its usual form, which is in space group P-3m1 (COD 1539534)."]}, "run_times": {"relaxation_and_ground_state": ["The learned potential PET-MAD, first guess at the structure, which DFT may not use (16 atoms): 9 s on 4 vCPUs (AMD EPYC).", "r²SCAN single point, 2 runs (16 atoms): 33 s (108 k-points, light settings) and 51 s (32 k-points, spin-polarised) on 4 vCPUs (Intel Xeon).", "r²SCAN single point, 11 runs (spin-polarised): from 8 s (16 atoms, 144 k-points, light settings) to 5.6 min (32 atoms, 384 k-points) on 16 vCPUs, summing to 15 min.", "r²SCAN relaxation, 4 runs (spin-polarised): from 53 s (16 atoms, 108 k-points, 5 steps) to 7.1 min (32 atoms, 384 k-points, 4 steps) on 16 vCPUs, summing to 12 min.", "r²SCAN single point with band energies (32 atoms, 384 k-points, bands at 73 k-points, spin-polarised): 6.7 min on 16 vCPUs (Intel Xeon).", "r²SCAN single point with density of states (32 atoms, 45 k-points, 360-point k-mesh for the density of states, spin-polarised): 39 s on 16 vCPUs (AMD EPYC).", "r²SCAN+SOC single point with density of states (32 atoms, 45 k-points, 360-point k-mesh for the density of states): 3.9 min on 16 vCPUs (Intel Xeon).", "Together these used 10 vCPU-hours."]}}